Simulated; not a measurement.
{"formula": "MgNi2Al2", "space_group": "P4/mbm", "property": "orbital make-up of the electronic states", "method": {"name": "r²SCAN, with Löwdin's projections of the states", "program": "our DFT code", "known_error": "In our tests on 61 crystals, our DFT code and VASP agreed within 0.05 eV on a centre and 1 point on a share nine times in ten, but another choice of orbitals often changes a share by 10 to 60% of itself, and typically moves a centre by 0.1 eV, or by 0.3 for an early metal's d and 0.7 for a metal's p."}, "notes": ["Our DFT code projects the states on free atoms' orbitals, made orthogonal by Löwdin's method, and our own script averages over energy, so counts and shares are approximate.", "A shell's centre is the mean energy of the middle 80% of its filled states, over all its element's atoms, and its marks are the means around their 10% and 90% points. Its count includes its share of the bonds, so a formally empty shell has one too.", "Energies are from the Fermi level, and states are counted down to −12 eV, or −17 for Al 3p. A shell may have gaps between its marks, so its centre is a mean and needn't be a level. Weight in a distant band can pull a mark far out, and the centre too.", "Densities of states are of both spins, and are converged to about 5%, except beside narrow peaks and in dips. Those at the Fermi level are averaged over about 0.1 eV, so beside a steep edge they take in its tail.", "The rest of the states lies in shells that aren't named, such as most elements' outer s, or in no orbital, as between the atoms. Most metals' empty p shells aren't projected on, so their neighbours' counts and shares take in part of that weight."], "structure": {"cell": {"a": 6.932, "c": 2.802}, "sites": [["Mg", "2a", 0, 0, 0], ["Ni", "4g", 0.1443, 0.6443, 0], ["Al", "4h", 0.3516, 0.8516, 0.5]], "relaxed_in": "r²SCAN", "starting_structure": "a calculated one from the Alexandria database"}, "values": {"filled_shells": {"Ni 3d": {"electrons_per_atom": 9.0, "centre_eV": -2.29, "lower_mark_eV": -3.7, "upper_mark_eV": -1.2}, "Al 3p": {"electrons_per_atom": 2.7, "centre_eV": -3.99, "lower_mark_eV": -7.6, "upper_mark_eV": -1.1}}, "states_at_the_fermi_level_per_eV_per_atom": 0.32, "mean_states_per_eV_per_atom_in_ranges_from_the_fermi_level": {"−1.5 to 0 eV": 0.44, "−0.3 to 0 eV": 0.34, "0 to 0.3 eV": 0.29, "0 to 1.5 eV": 0.28}, "shares_at_the_fermi_level_percent": {"Ni 3d": 44, "Al 3p": 32, "the rest": 24}, "states_at_the_fermi_level_per_eV_per_atom_of_its_element": {"Ni 3d": 0.35, "Al 3p": 0.26}}, "ground_state": {"method": "r²SCAN", "program": "our DFT code", "energy_above_hull_meV_per_atom": 81, "magnetic_order": "none"}, "notes_on_the_results": {"notes": ["Within 1.5 eV of the Fermi level the density of states, per eV and atom and averaged over about 0.1 eV, is highest (1.07) at the lower end of that range. Within 1.5 eV of the Fermi level it is lowest (0.19) at +0.55 eV."]}, "run_times": {"this_property": ["Our DFT code, r²SCAN single point with density of states (10 atoms, 325 k-points, 2,300-point k-mesh for the density of states): 12 s on 16 vCPUs (AMD EPYC)."]}}